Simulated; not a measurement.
{"film": "amorphous silicon oxycarbide with 9% C and no H", "gas": "CH₃OH", "bond": "Si–C", "reaction": "Si–C + CH₃OH → Si–OCH₃ + H–C", "method": "Plane-wave PAW DFT in VASP 6.6.1, at Γ, in fixed periodic cells with one molecule and no spin. The learned potential PET-MAD, with D3(BJ), proposed paths from each bond's roomiest sides, chose the bonds that DFT repeats, and chose the optimiser's steps. r²SCAN+rVV10 converged every minimum and saddle on its own forces at 400 eV, and relaxed down both sides of each saddle. Vibrations, and the energies that an outcome or a doubt quotes, are also at those settings. The other energies are single points at those structures, at 600 eV and with harder PAW datasets for most non-metals, in r²SCAN+rVV10, r²SCAN, rev-vdW-DF2 and PBE0-D3(BJ), of which the last three may prefer other structures. The top and the products were also tried as a triplet and with opposed spins, in r²SCAN+rVV10.", "cells": "The film is modelled by 5 periodic cells, with no surface, which were chosen from 12 for a low energy and a wide gap. Each was built from chosen groups, with no dangling bond, by Wooten, Winer and Weaire's bond switching on our own rough springs, at a chosen 2.3 g/cm³, so its chemistry is assumed, and a deposited film has more defects. The learned potential PET-MAD-S 1.6 then relaxed each, with or without a brief anneal, and kept whichever of 50 or more local disturbances lowered it, and r²SCAN+rVV10 relaxed it to zero stress. This record uses 3 of them, with their atoms relaxed again in VASP.", "atoms_in_a_cell": {"Si": 42, "C": 10, "O": 64}, "check_against_measurements": "These reactions missed our check against the literature, which is thin, and covers only H₂O and H₂ at Si–O, Ge–O, Si–Si and Si–N. With zero-point energies, r²SCAN+rVV10's lowest energies of reaction were 0.5 to 1.6 eV under four measured enthalpies, in silica, a sodium silicate and amorphous silicon, with one sign right. That mean error of 1.1 eV, or 530% of their size, misses both our first mark of 35% and the looser 0.3 eV that replaced it. Looking afterwards, we found each measured value between our lowest and typical ones, so these quickly made cells' most strained bonds are probably weaker than those that such measurements see. Only two of three measured orders were right, as H₂ came out harder to free from silicon than from its nitride. Two barriers met their mark of 25% on average, which says little: H₂'s release from silicon was 36% too high, and SiO₂'s typical barrier for H₂O matched a value that a model only extrapolates from the growth of cracks.", "known_errors": "In 14 such reactions of small molecules, all four functionals put the top too low against CCSD(T), by 0.16 to 0.23 eV on average (12 to 18%). So their agreement doesn't bound the error, and a rate may be 10³ to 10⁴ times too high at 25 °C, though tunnelling would raise the true one. Their energies of reaction were 0.03 to 0.05 eV off (4 to 8%). At 26 bonds in films, none of them a sulphide or selenide, our second DFT code agreed in r²SCAN+rVV10 to about 0.01 eV (1 to 2%). So did a 2×2×2 mesh, but for In₂O₃ and silicon's Si–Si, where it was 0.05 to 0.08 eV higher (3 to 13%). The search can miss the molecule's lowest pose near a bond, which leaves a barrier too low. The rest is by the learned potential. In a cell twice as wide, tops moved by 0.05 eV on average (3%) and products by 0.08 eV (13%), mostly down. The choice of random bonds leaves a typical value unsure by about 0.2 eV (11% of a top, and 27% of an energy of reaction), and a lowest value depends on these cells' few most strained bonds. In eight cases of silicon's compounds with no metal, a search with twice the effort moved no lowest or median top or energy of reaction by over 0.07 eV (7% of their mean size).", "definitions": "The molecule H–Y splits across one of the film's bonds M–X, to give M–Y and X–H. Here M is Si, X is C, and Y is the molecule's O. Energies over the free gas include the strain of making room in a cell of fixed volume, which a surface would spare, and which can outweigh the bonds' own energies in a dense film or for a large molecule. The molecule reacts alone, inside the film. A second molecule, a surface, a charge or a radical can lower the barrier greatly. Other reactions, as where H goes to an atom that isn't bonded to M, weren't searched, and may be easier or end lower. These products too may lie lower once they have moved further apart. The top is the path's highest saddle, and the barrier counts from the lowest minimum found before it, which is usually the intact molecule near the bond or bound to M. Its way through the film to that minimum isn't included, and may be the slower step. The potential also proposed other forms of the molecule and of the products near the path's two ends, and the ways between those and the path weren't followed. The energy of reaction is that of the products' lowest form found. Where the film relaxed lower once the gas was taken away, energies count from that. Rates are for one bond, by harmonic transition-state theory, with no tunnelling or back reaction. Only the molecule, M, X and X's own H vibrate, none more softly than 60 cm⁻¹. A prefactor goes with the barrier as given, and so holds the zero-point term. The rate at 1 bar is the rate once there times the chance that a molecule is there, in equilibrium with an ideal gas, and free energies have each gas at 1 bar. The film needn't last at these temperatures.", "search": "The cells have 120 such bonds. The potential searched 24 at random, and 24 more whose tops or products were their cell's lowest in a quicker look at the rest. At the random ones it found a saddle at 16, products that didn't last at 4, other bonds reacting too or instead at 2 and no path at 2. Those counts aren't DFT's. At each bond with a barrier the potential then tried eight more poses of the intact molecule, and any in which the film had moved far or settled was passed over. DFT relaxed the lowest if it looked likely to add at least 0.08 eV and a tenth to the barrier, beyond any lasting change of the film at the path's start. ", "summary_eV": {"the lowest top over the free gas": {"r²SCAN+rVV10": 0.18, "r²SCAN": 0.6, "rev-vdW-DF2": 0.3, "PBE0-D3(BJ)": 0.3}, "the barrier at the bond with the lowest top": {"r²SCAN+rVV10": 0.73, "r²SCAN": 0.81, "rev-vdW-DF2": 0.81, "PBE0-D3(BJ)": 0.81}, "the lowest energy of reaction": {"r²SCAN+rVV10": -2.76, "r²SCAN": -2.51, "rev-vdW-DF2": -2.51, "PBE0-D3(BJ)": -2.67}, "a typical top over the free gas": {"r²SCAN+rVV10": 2.72, "r²SCAN": 3.14, "rev-vdW-DF2": 2.82, "PBE0-D3(BJ)": 2.77, "note": "It's over 3 bonds."}, "a typical barrier": {"r²SCAN+rVV10": 3.54, "r²SCAN": 3.61, "rev-vdW-DF2": 3.55, "PBE0-D3(BJ)": 3.54, "note": "It's over 3 bonds."}, "a typical energy of reaction": {"r²SCAN+rVV10": 0.68, "r²SCAN": 1.08, "rev-vdW-DF2": 0.9, "PBE0-D3(BJ)": 0.77, "note": "It's over 3 bonds."}}, "methods_agree_on": {"the sign of the lowest energy of reaction": true, "the sign of a typical energy of reaction": true, "the order of the bonds' tops": true, "the order of their energies of reaction": true}, "bonds": [{"cell": 1, "atoms_M_and_X": [24, 43], "chosen_for": "a low top", "outcome": "The path has one saddle.", "over_the_free_gas_and_the_bare_film_eV": {"before the top": {"r²SCAN+rVV10": -0.74, "r²SCAN": -0.35, "rev-vdW-DF2": -0.67, "PBE0-D3(BJ)": -0.65}, "top": {"r²SCAN+rVV10": 0.25, "r²SCAN": 0.63, "rev-vdW-DF2": 0.49, "PBE0-D3(BJ)": 0.29}, "products": {"r²SCAN+rVV10": -1.3, "r²SCAN": -0.95, "rev-vdW-DF2": -0.94, "PBE0-D3(BJ)": -1.25}}, "barrier_eV": {"r²SCAN+rVV10": 0.99, "r²SCAN": 0.99, "rev-vdW-DF2": 1.16, "PBE0-D3(BJ)": 0.94}, "r²SCAN+rVV10": {"zero-point_energies_to_add_eV": {"before the top": 0.07, "top": 0.07, "products": 0.09}, "top's_imaginary_wavenumber_with_the_rest_of_the_film_held_per_cm": 179, "bare_film": {"M's_neighbours_Å": "O 1.64, O 1.65, O 1.70, C 1.94", "X's_neighbours_Å": "Si 1.87, Si 1.89, Si 1.92, Si 1.94", "angles_at_X_from_M_degrees": [106, 110, 114], "distances_Å": {"M–X": 1.94}, "Bader_charges": {"M": 3.09, "X": -2.74}, "gap_at_Γ_eV": {"r²SCAN+rVV10": 5.45, "PBE0-D3(BJ)": 7.16}}, "before the top": {"distances_Å": {"M–X": 1.99, "M–Y": 2.22, "Y–H": 0.97, "X–H": 3.19}, "Bader_charges": {"M": 3.09, "X": -2.71, "Y": -1.21, "H": 0.63}, "Y's_neighbours_Å": "H 0.97, C 1.45", "gap_at_Γ_eV": {"r²SCAN+rVV10": 5.56, "PBE0-D3(BJ)": 7.29}}, "top": {"distances_Å": {"M–X": 2.9, "M–Y": 1.76, "Y–H": 1.0, "X–H": 1.95}, "Bader_charges": {"M": 3.22, "X": -2.73, "Y": -1.33, "H": 0.63}, "gap_at_Γ_eV": {"r²SCAN+rVV10": 4.19, "PBE0-D3(BJ)": 5.83}}, "products": {"distances_Å": {"M–X": 3.21, "M–Y": 1.64, "Y–H": 2.3, "X–H": 1.08}, "Bader_charges": {"M": 3.23, "X": -2.16, "Y": -1.38, "H": 0.04}, "Y's_neighbours_Å": "C 1.46, Si 1.64", "gap_at_Γ_eV": {"r²SCAN+rVV10": 5.57, "PBE0-D3(BJ)": 7.36}}, "atoms_about_M_at_the_top_Å": "Si(M) 0.00 0.00 0.00; O 1.32 -0.90 -0.15; O -0.35 0.48 1.51; O -1.47 -0.49 -0.58; O(Y) 0.07 1.15 -1.33; H(H) 0.75 1.84 -1.08; H -0.49 -0.30 -2.69; C 0.18 0.55 -2.70; Si -2.82 -0.27 0.32; C(X) 1.84 2.18 0.50; Si -1.38 1.63 2.09; H 1.22 0.26 -2.86; O 3.13 0.56 -1.29; O -0.63 3.02 1.85; H -0.14 1.31 -3.39; Si 0.72 3.47 1.03; Si 2.90 2.17 -0.95; Si 2.76 1.72 1.99; O 0.10 4.11 -0.32; O 2.27 2.83 -2.32; O 1.98 2.32 3.29; O 1.34 4.56 2.10; O 4.37 2.84 -0.65; O 4.22 2.47 1.97", "rates": {"25 °C": {"log10_prefactor_per_s": 11.6, "log10_rate_once_there_per_s": -5.1, "log10_rate_at_1_bar_per_s": -5.1, "its_range_over_the_methods": [-8.6, -4.2], "free_energy_of_reaction_eV": -0.66}, "400 °C": {"log10_prefactor_per_s": 11.5, "log10_rate_once_there_per_s": 4.1, "log10_rate_at_1_bar_per_s": 0.9, "its_range_over_the_methods": [-2.0, 0.9], "free_energy_of_reaction_eV": 0.04}, "900 °C": {"log10_prefactor_per_s": 11.4, "log10_rate_once_there_per_s": 7.2, "log10_rate_at_1_bar_per_s": 2.1, "its_range_over_the_methods": [0.5, 2.1], "free_energy_of_reaction_eV": 0.93}}}}, {"cell": 1, "atoms_M_and_X": [38, 49], "chosen_for": "being typical", "outcome": "The path has one saddle. The barrier counts from another minimum of the molecule's, which lies 0.17 eV under the path's start.", "over_the_free_gas_and_the_bare_film_eV": {"before the top": {"r²SCAN+rVV10": -0.66, "r²SCAN": -0.27, "rev-vdW-DF2": -0.59, "PBE0-D3(BJ)": -0.6}, "top": {"r²SCAN+rVV10": 1.8, "r²SCAN": 2.23, "rev-vdW-DF2": 1.98, "PBE0-D3(BJ)": 1.82}, "products": {"r²SCAN+rVV10": 0.73, "r²SCAN": 1.15, "rev-vdW-DF2": 1.01, "PBE0-D3(BJ)": 0.71}}, "barrier_eV": {"r²SCAN+rVV10": 2.46, "r²SCAN": 2.5, "rev-vdW-DF2": 2.57, "PBE0-D3(BJ)": 2.41}, "r²SCAN+rVV10": {"zero-point_energies_to_add_eV": {"before the top": 0.05, "top": -0.02, "products": 0.14}, "top's_imaginary_wavenumber_with_the_rest_of_the_film_held_per_cm": 1117, "bare_film": {"M's_neighbours_Å": "O 1.63, O 1.64, C 1.87, C 1.95", "X's_neighbours_Å": "Si 1.91, Si 1.95, Si 1.96, Si 2.03", "angles_at_X_from_M_degrees": [96, 103, 127], "distances_Å": {"M–X": 1.95}, "Bader_charges": {"M": 2.98, "X": -2.6}, "gap_at_Γ_eV": {"r²SCAN+rVV10": 5.45, "PBE0-D3(BJ)": 7.16}}, "before the top": {"distances_Å": {"M–X": 1.95, "M–Y": 5.31, "Y–H": 0.97, "X–H": 6.15}, "Bader_charges": {"M": 2.98, "X": -2.61, "Y": -1.19, "H": 0.62}, "Y's_neighbours_Å": "H 0.97, C 1.43", "gap_at_Γ_eV": {"r²SCAN+rVV10": 4.99, "PBE0-D3(BJ)": 6.96}}, "top": {"distances_Å": {"M–X": 2.49, "M–Y": 1.79, "Y–H": 1.16, "X–H": 1.44}, "Bader_charges": {"M": 3.07, "X": -2.44, "Y": -1.34, "H": 0.49}, "gap_at_Γ_eV": {"r²SCAN+rVV10": 5.23, "PBE0-D3(BJ)": 6.91}}, "products": {"distances_Å": {"M–X": 3.17, "M–Y": 1.65, "Y–H": 1.76, "X–H": 1.09}, "Bader_charges": {"M": 3.12, "X": -2.12, "Y": -1.4, "H": 0.11}, "Y's_neighbours_Å": "C 1.44, Si 1.65", "gap_at_Γ_eV": {"r²SCAN+rVV10": 5.37, "PBE0-D3(BJ)": 7.19}}, "atoms_about_M_at_the_top_Å": "Si(M) 0.00 0.00 0.00; O -0.75 -0.65 -1.29; O -1.24 0.93 0.64; O(Y) 1.68 -0.13 -0.62; C 0.53 -0.80 1.56; H(H) 1.58 1.03 -0.62; C(X) 0.84 2.27 -0.57; Si 1.83 0.37 2.26; Si -2.14 0.71 1.97; C 2.81 -1.01 -0.43; Si -0.83 2.71 -1.57; O -0.93 1.52 -2.71; H 2.98 -1.23 0.62; Si 0.88 3.06 1.13; H 2.64 -1.92 -0.98; O 3.10 0.99 1.37; O 1.89 -1.13 -2.93; H 3.69 -0.48 -0.80; Si 2.40 2.70 -1.67; O -0.62 3.74 1.30; O 3.11 1.30 -2.20; Si 2.78 0.19 -3.31; O 2.07 4.21 1.12; O 1.68 3.61 -2.77", "rates": {"25 °C": {"log10_prefactor_per_s": 12.4, "log10_rate_once_there_per_s": -29.2, "log10_rate_at_1_bar_per_s": -29.2, "its_range_over_the_methods": [-34.4, -28.4], "free_energy_of_reaction_eV": 1.45}, "400 °C": {"log10_prefactor_per_s": 11.4, "log10_rate_once_there_per_s": -7.0, "log10_rate_at_1_bar_per_s": -10.4, "its_range_over_the_methods": [-13.6, -10.4], "free_energy_of_reaction_eV": 2.24}, "900 °C": {"log10_prefactor_per_s": 11.1, "log10_rate_once_there_per_s": 0.5, "log10_rate_at_1_bar_per_s": -4.4, "its_range_over_the_methods": [-6.3, -4.4], "free_energy_of_reaction_eV": 3.25}}}}, {"cell": 2, "atoms_M_and_X": [30, 50], "chosen_for": "low products", "outcome": "The path has 3 saddles. On the way H rests on another atom than X. The barrier counts from another minimum of the molecule's, which lies 0.12 eV under the path's start. The products' lowest form is 0.14 eV under the path's own end.", "over_the_free_gas_and_the_bare_film_eV": {"before the top": {"r²SCAN+rVV10": -0.62, "r²SCAN": -0.31, "rev-vdW-DF2": -0.59, "PBE0-D3(BJ)": -0.56}, "top": {"r²SCAN+rVV10": 0.97, "r²SCAN": 1.33, "rev-vdW-DF2": 0.88, "PBE0-D3(BJ)": 1.02}, "products": {"r²SCAN+rVV10": -2.76, "r²SCAN": -2.51, "rev-vdW-DF2": -2.51, "PBE0-D3(BJ)": -2.67}}, "barrier_eV": {"r²SCAN+rVV10": 1.59, "r²SCAN": 1.64, "rev-vdW-DF2": 1.47, "PBE0-D3(BJ)": 1.59}, "r²SCAN+rVV10": {"zero-point_energies_to_add_eV": {"before the top": 0.07, "top": 0.0, "products": 0.08}, "top's_imaginary_wavenumber_with_the_rest_of_the_film_held_per_cm": 74, "each_step's_start,_saddle_and_end_over_the_path's_start,_at_the_search's_settings,_eV": [[0.0, 1.45, 1.08], [1.07, 1.11, -0.73], [-0.71, -0.03, -2.13]], "bare_film": {"M's_neighbours_Å": "O 1.61, O 1.63, O 1.64, C 1.97", "X's_neighbours_Å": "Si 1.88, Si 1.89, Si 1.95, Si 1.97", "angles_at_X_from_M_degrees": [100, 110, 111], "distances_Å": {"M–X": 1.97}, "Bader_charges": {"M": 3.12, "X": -2.72}, "gap_at_Γ_eV": {"r²SCAN+rVV10": 5.29, "PBE0-D3(BJ)": 6.84}}, "before the top": {"distances_Å": {"M–X": 1.96, "M–Y": 5.78, "Y–H": 0.97, "X–H": 5.61}, "Bader_charges": {"M": 3.12, "X": -2.71, "Y": -1.2, "H": 0.63}, "Y's_neighbours_Å": "H 0.97, C 1.45", "other_bonds_changed": {"made": {"Si–O(Y)": 1}}, "gap_at_Γ_eV": {"r²SCAN+rVV10": 5.14, "PBE0-D3(BJ)": 6.68}}, "top": {"distances_Å": {"M–X": 2.19, "M–Y": 1.82, "Y–H": 1.45, "X–H": 3.07}, "Bader_charges": {"M": 3.12, "X": -2.66, "Y": -1.33, "H": 0.66}, "other_bonds_changed": {"made": {"O–H(H)": 1}}, "gap_at_Γ_eV": {"r²SCAN+rVV10": 5.1, "PBE0-D3(BJ)": 6.64}}, "products": {"distances_Å": {"M–X": 4.49, "M–Y": 1.61, "Y–H": 5.81, "X–H": 1.1}, "Bader_charges": {"M": 3.25, "X": -2.16, "Y": -1.39, "H": 0.06}, "Y's_neighbours_Å": "C 1.44, Si 1.61", "gap_at_Γ_eV": {"r²SCAN+rVV10": 5.15, "PBE0-D3(BJ)": 6.72}}, "atoms_about_M_at_the_top_Å": "Si(M) 0.00 0.00 0.00; O 1.15 1.17 0.24; O -1.22 0.80 0.84; O 0.88 -1.28 -0.73; O(Y) -0.28 -1.36 1.17; C(X) -0.91 0.22 -1.98; H(H) -1.27 -1.86 0.24; O -1.93 -1.91 -0.62; Si -1.74 2.28 0.54; C -0.64 -1.31 2.57; Si 1.31 -2.71 0.02; Si -1.15 -1.57 -2.33; H -1.35 -0.50 2.75; O 1.46 1.70 -2.21; Si 0.16 1.29 -3.06; H 0.27 -1.16 3.16; Si -2.63 0.98 -1.94; O -2.65 2.09 -0.76; O 0.02 -3.67 -0.20; H -1.08 -2.27 2.83; O 2.02 -2.92 1.49; Si -3.60 -1.55 -0.30; O -3.73 -1.09 1.28; O -0.58 2.65 -3.53", "rates": {"25 °C": {"log10_prefactor_per_s": 13.4, "log10_rate_once_there_per_s": -13.5, "log10_rate_at_1_bar_per_s": -13.6, "its_range_over_the_methods": [-18.8, -11.6], "free_energy_of_reaction_eV": -2.17}, "400 °C": {"log10_prefactor_per_s": 12.6, "log10_rate_once_there_per_s": 0.6, "log10_rate_at_1_bar_per_s": -3.6, "its_range_over_the_methods": [-6.3, -2.9], "free_energy_of_reaction_eV": -1.51}, "900 °C": {"log10_prefactor_per_s": 12.3, "log10_rate_once_there_per_s": 5.4, "log10_rate_at_1_bar_per_s": -0.3, "its_range_over_the_methods": [-1.8, 0.1], "free_energy_of_reaction_eV": -0.69}}}, "doubts": ["Some of these results are doubtful; see the notes after them."], "notes_on_the_results": {"doubts": ["The path's stretches weren't all joined by saddles' own descents, so it may have a further hump."]}}, {"cell": 3, "atoms_M_and_X": [4, 50], "chosen_for": "being typical", "outcome": "The path has one saddle. The barrier counts from another minimum of the molecule's, which lies 0.15 eV under the path's start. The molecule rests on another atom than M, and the barrier includes its move from there, where it may split more easily. The products' lowest form is 0.43 eV under the path's own end.", "over_the_free_gas_and_the_bare_film_eV": {"before the top": {"r²SCAN+rVV10": -0.85, "r²SCAN": -0.49, "rev-vdW-DF2": -0.7, "PBE0-D3(BJ)": -0.8}, "top": {"r²SCAN+rVV10": 3.17, "r²SCAN": 3.6, "rev-vdW-DF2": 3.27, "PBE0-D3(BJ)": 3.22}, "products": {"r²SCAN+rVV10": -0.46, "r²SCAN": -0.09, "rev-vdW-DF2": -0.16, "PBE0-D3(BJ)": -0.37}}, "barrier_eV": {"r²SCAN+rVV10": 4.02, "r²SCAN": 4.08, "rev-vdW-DF2": 3.97, "PBE0-D3(BJ)": 4.02}, "r²SCAN+rVV10": {"zero-point_energies_to_add_eV": {"before the top": 0.11, "top": -0.03, "products": 0.12}, "top's_imaginary_wavenumber_with_the_rest_of_the_film_held_per_cm": 1387, "bare_film": {"M's_neighbours_Å": "O 1.65, O 1.69, C 1.84, C 1.93", "X's_neighbours_Å": "Si 1.86, Si 1.87, Si 1.93, Si 1.95", "angles_at_X_from_M_degrees": [109, 113, 117], "distances_Å": {"M–X": 1.93}, "Bader_charges": {"M": 2.99, "X": -2.75}, "gap_at_Γ_eV": {"r²SCAN+rVV10": 5.06, "PBE0-D3(BJ)": 6.71}}, "before the top": {"distances_Å": {"M–X": 1.93, "M–Y": 4.05, "Y–H": 0.97, "X–H": 5.26}, "Bader_charges": {"M": 2.99, "X": -2.75, "Y": -1.29, "H": 0.68}, "Y's_neighbours_Å": "H 0.97, C 1.47, Si 1.86", "other_bonds_changed": {"made": {"Si–O(Y)": 1}}, "gap_at_Γ_eV": {"r²SCAN+rVV10": 5.05, "PBE0-D3(BJ)": 6.75}}, "top": {"distances_Å": {"M–X": 2.12, "M–Y": 1.75, "Y–H": 1.22, "X–H": 1.53}, "Bader_charges": {"M": 3.02, "X": -2.53, "Y": -1.29, "H": 0.4}, "gap_at_Γ_eV": {"r²SCAN+rVV10": 5.13, "PBE0-D3(BJ)": 6.79}}, "products": {"distances_Å": {"M–X": 3.84, "M–Y": 1.89, "Y–H": 4.32, "X–H": 1.1}, "Bader_charges": {"M": 3.17, "X": -2.13, "Y": -1.41, "H": 0.01}, "Y's_neighbours_Å": "C 1.44, Si 1.81, Si 1.89", "other_bonds_changed": {"made": {"Si(M)–O": 1, "Si–O(Y)": 1}}, "gap_at_Γ_eV": {"r²SCAN+rVV10": 5.18, "PBE0-D3(BJ)": 6.85}}, "atoms_about_M_at_the_top_Å": "Si(M) 0.00 0.00 0.00; O 1.10 1.30 -0.36; O(Y) -1.25 1.22 0.05; H(H) -1.56 0.37 -0.77; O -1.09 -0.86 1.11; C 1.31 -1.13 0.63; C(X) -1.08 -0.80 -1.64; C -1.59 1.83 1.35; H -1.41 1.11 2.14; Si 1.95 -0.24 2.10; O 0.98 1.05 2.50; Si -2.67 -1.14 1.13; H -0.95 2.71 1.43; Si -1.20 -2.78 -1.34; O -3.36 -0.69 -0.32; Si -2.89 -0.31 -1.86; Si -0.46 -0.42 -3.40; O -0.23 1.18 -3.34; H -2.64 2.12 1.36; O 0.94 -1.20 -3.49; O -1.70 3.43 -0.66; C -3.01 1.48 -2.52; O -0.25 -3.32 -2.57; Si -3.10 2.69 -1.08; O -3.56 -1.34 -2.90", "rates": {"25 °C": {"log10_prefactor_per_s": 14.4, "log10_rate_once_there_per_s": -53.6, "log10_rate_at_1_bar_per_s": -53.6, "its_range_over_the_methods": [-57.3, -52.8], "free_energy_of_reaction_eV": 0.23}, "400 °C": {"log10_prefactor_per_s": 13.2, "log10_rate_once_there_per_s": -16.9, "log10_rate_at_1_bar_per_s": -20.5, "its_range_over_the_methods": [-23.7, -20.5], "free_energy_of_reaction_eV": 1.0}, "900 °C": {"log10_prefactor_per_s": 12.8, "log10_rate_once_there_per_s": -4.5, "log10_rate_at_1_bar_per_s": -10.2, "its_range_over_the_methods": [-12.0, -10.2], "free_energy_of_reaction_eV": 1.98}}}}, {"cell": 3, "atoms_M_and_X": [25, 44], "chosen_for": "being typical", "outcome": "The path has one saddle. The barrier counts from another minimum of the molecule's, which lies 0.39 eV under the path's start. The molecule rests on another atom than M, and the barrier includes its move from there, where it may split more easily. The products' lowest form is 0.19 eV under the path's own end.", "over_the_free_gas_and_the_bare_film_eV": {"before the top": {"r²SCAN+rVV10": -0.96, "r²SCAN": -0.66, "rev-vdW-DF2": -0.9, "PBE0-D3(BJ)": -0.9}, "top": {"r²SCAN+rVV10": 3.18, "r²SCAN": 3.58, "rev-vdW-DF2": 3.22, "PBE0-D3(BJ)": 3.28}, "products": {"r²SCAN+rVV10": 1.78, "r²SCAN": 2.18, "rev-vdW-DF2": 1.84, "PBE0-D3(BJ)": 1.96}}, "barrier_eV": {"r²SCAN+rVV10": 4.14, "r²SCAN": 4.24, "rev-vdW-DF2": 4.12, "PBE0-D3(BJ)": 4.18}, "r²SCAN+rVV10": {"zero-point_energies_to_add_eV": {"before the top": 0.08, "top": -0.06, "products": 0.1}, "top's_imaginary_wavenumber_with_the_rest_of_the_film_held_per_cm": 668, "bare_film": {"M's_neighbours_Å": "O 1.64, O 1.64, C 1.87, C 1.92", "X's_neighbours_Å": "Si 1.85, Si 1.91, Si 1.92, Si 2.05", "angles_at_X_from_M_degrees": [100, 110, 113], "distances_Å": {"M–X": 1.92}, "Bader_charges": {"M": 3.01, "X": -2.66}, "gap_at_Γ_eV": {"r²SCAN+rVV10": 5.06, "PBE0-D3(BJ)": 6.71}}, "before the top": {"distances_Å": {"M–X": 1.92, "M–Y": 6.32, "Y–H": 0.97, "X–H": 6.53}, "Bader_charges": {"M": 3.01, "X": -2.66, "Y": -1.24, "H": 0.64}, "Y's_neighbours_Å": "H 0.97, C 1.46, Si 1.96", "other_bonds_changed": {"made": {"Si–O(Y)": 1}}, "gap_at_Γ_eV": {"r²SCAN+rVV10": 5.04, "PBE0-D3(BJ)": 6.72}}, "top": {"distances_Å": {"M–X": 2.34, "M–Y": 1.71, "Y–H": 1.34, "X–H": 1.25}, "Bader_charges": {"M": 3.03, "X": -2.35, "Y": -1.34, "H": 0.37}, "gap_at_Γ_eV": {"r²SCAN+rVV10": 4.53, "PBE0-D3(BJ)": 6.27}}, "products": {"distances_Å": {"M–X": 3.25, "M–Y": 1.65, "Y–H": 3.53, "X–H": 1.11}, "Bader_charges": {"M": 3.09, "X": -1.98, "Y": -1.38, "H": 0.06}, "Y's_neighbours_Å": "C 1.47, Si 1.65", "gap_at_Γ_eV": {"r²SCAN+rVV10": 4.93, "PBE0-D3(BJ)": 6.65}}, "atoms_about_M_at_the_top_Å": "Si(M) 0.00 0.00 0.00; O -1.60 -0.32 0.10; O 1.03 0.92 0.96; O(Y) 0.33 -1.31 1.05; H(H) 0.83 -1.65 -0.15; C 0.10 1.42 -1.31; C(X) 1.08 -1.55 -1.38; Si -0.16 2.82 -0.05; C 0.44 -1.36 2.46; Si 2.64 0.77 0.78; H -0.45 -0.89 2.91; O 2.97 -0.84 0.97; H 1.34 -0.86 2.82; Si 2.97 -1.15 -0.70; Si 0.77 -1.08 -3.24; O -0.10 -3.49 0.36; Si 0.66 -3.38 -1.11; H 0.48 -2.42 2.75; O 1.69 0.26 -3.43; O 2.24 -3.71 -0.94; O 1.33 -2.32 -4.23", "rates": {"25 °C": {"log10_prefactor_per_s": 14.4, "log10_rate_once_there_per_s": -55.6, "log10_rate_at_1_bar_per_s": -55.6, "its_range_over_the_methods": [-57.4, -55.2], "free_energy_of_reaction_eV": 2.46}, "400 °C": {"log10_prefactor_per_s": 13.0, "log10_rate_once_there_per_s": -18.0, "log10_rate_at_1_bar_per_s": -19.7, "its_range_over_the_methods": [-22.7, -19.7], "free_energy_of_reaction_eV": 3.23}, "900 °C": {"log10_prefactor_per_s": 12.6, "log10_rate_once_there_per_s": -5.2, "log10_rate_at_1_bar_per_s": -9.5, "its_range_over_the_methods": [-11.2, -9.5], "free_energy_of_reaction_eV": 4.21}}}}, {"cell": 3, "atoms_M_and_X": [36, 44], "chosen_for": "a low top", "outcome": "The path has one saddle. The barrier counts from another minimum of the molecule's, which lies 0.11 eV under the path's start. The products' lowest form is 0.22 eV under the path's own end.", "over_the_free_gas_and_the_bare_film_eV": {"before the top": {"r²SCAN+rVV10": -0.55, "r²SCAN": -0.21, "rev-vdW-DF2": -0.51, "PBE0-D3(BJ)": -0.51}, "top": {"r²SCAN+rVV10": 0.18, "r²SCAN": 0.6, "rev-vdW-DF2": 0.3, "PBE0-D3(BJ)": 0.3}, "products": {"r²SCAN+rVV10": -1.0, "r²SCAN": -0.6, "rev-vdW-DF2": -0.76, "PBE0-D3(BJ)": -0.85}}, "barrier_eV": {"r²SCAN+rVV10": 0.73, "r²SCAN": 0.81, "rev-vdW-DF2": 0.81, "PBE0-D3(BJ)": 0.81}, "r²SCAN+rVV10": {"zero-point_energies_to_add_eV": {"before the top": 0.02, "top": 0.04, "products": 0.1}, "top's_imaginary_wavenumber_with_the_rest_of_the_film_held_per_cm": 97, "bare_film": {"M's_neighbours_Å": "O 1.62, O 1.69, C 1.89, C 2.05", "X's_neighbours_Å": "Si 1.85, Si 1.91, Si 1.92, Si 2.05", "angles_at_X_from_M_degrees": [100, 101, 113], "distances_Å": {"M–X": 2.05}, "Bader_charges": {"M": 2.95, "X": -2.66}, "gap_at_Γ_eV": {"r²SCAN+rVV10": 5.06, "PBE0-D3(BJ)": 6.71}}, "before the top": {"distances_Å": {"M–X": 2.05, "M–Y": 5.59, "Y–H": 0.97, "X–H": 6.97}, "Bader_charges": {"M": 2.95, "X": -2.66, "Y": -1.15, "H": 0.6}, "Y's_neighbours_Å": "H 0.97, C 1.43", "gap_at_Γ_eV": {"r²SCAN+rVV10": 4.23, "PBE0-D3(BJ)": 6.19}}, "top": {"distances_Å": {"M–X": 3.06, "M–Y": 1.79, "Y–H": 1.03, "X–H": 1.77}, "Bader_charges": {"M": 3.06, "X": -2.65, "Y": -1.34, "H": 0.6}, "gap_at_Γ_eV": {"r²SCAN+rVV10": 4.05, "PBE0-D3(BJ)": 5.61}}, "products": {"distances_Å": {"M–X": 3.32, "M–Y": 1.66, "Y–H": 3.91, "X–H": 1.1}, "Bader_charges": {"M": 3.12, "X": -2.13, "Y": -1.38, "H": 0.05}, "Y's_neighbours_Å": "C 1.45, Si 1.66", "gap_at_Γ_eV": {"r²SCAN+rVV10": 4.83, "PBE0-D3(BJ)": 6.63}}, "atoms_about_M_at_the_top_Å": "Si(M) 0.00 0.00 0.00; O 1.33 -0.89 0.17; O -0.37 0.19 1.61; O(Y) -0.28 -0.65 -1.65; C -0.41 1.82 -0.34; H(H) -1.31 -0.55 -1.67; Si -1.00 1.71 1.45; O -1.29 -2.27 0.02; C 0.54 -0.30 -2.81; H 1.57 -0.28 -2.47; Si 1.22 2.66 -0.41; Si 1.67 -2.46 -0.03; C(X) -2.90 -0.31 -0.93; H 0.22 0.67 -3.20; Si -2.91 -1.95 -0.25; O 1.39 -2.85 -1.57; Si -3.50 0.98 0.25; H 0.40 -1.09 -3.54; O -1.95 1.53 -2.80; Si -2.96 0.21 -2.68; O -3.62 -1.89 1.28; O -2.31 -0.99 -3.67; O -5.02 0.77 0.84", "rates": {"25 °C": {"log10_prefactor_per_s": 10.2, "log10_rate_once_there_per_s": -2.1, "log10_rate_at_1_bar_per_s": -2.1, "its_range_over_the_methods": [-7.6, -2.1], "free_energy_of_reaction_eV": -0.35}, "400 °C": {"log10_prefactor_per_s": 9.9, "log10_rate_once_there_per_s": 4.4, "log10_rate_at_1_bar_per_s": 1.6, "its_range_over_the_methods": [-1.6, 1.6], "free_energy_of_reaction_eV": 0.38}, "900 °C": {"log10_prefactor_per_s": 9.8, "log10_rate_once_there_per_s": 6.6, "log10_rate_at_1_bar_per_s": 2.5, "its_range_over_the_methods": [0.7, 2.5], "free_energy_of_reaction_eV": 1.32}}}}], "run_times": ["r²SCAN+rVV10 relaxation of the film alone, in VASP, 3 runs (116 atoms): 166 to 203 s each on 16 vCPUs (Intel Xeon).", "a search for the reaction's paths with the learned potential PET-MAD and D3(BJ), 3 runs (122 atoms): 4,208 to 5,692 s each on 8 vCPUs (AMD EPYC).", "r²SCAN+rVV10 search for the saddle and its two sides, in VASP, with the learned potential PET-MAD choosing the steps, 6 runs (122 atoms): 1,099 to 6,511 s each on 16 vCPUs (AMD EPYC, Intel Xeon).", "r²SCAN+rVV10 relaxation of the products, in VASP, with the learned potential PET-MAD choosing the steps, 6 runs (122 atoms): 169 to 731 s each on 16 vCPUs (AMD EPYC, Intel Xeon).", "r²SCAN+rVV10 relaxation of the film once the gas is taken out, in VASP, with the learned potential PET-MAD choosing the steps, 6 runs (116 atoms): 182 to 517 s each on 16 vCPUs (AMD EPYC, Intel Xeon).", "a search for the molecule's other poses with the learned potential PET-MAD and D3(BJ), 6 runs (122 atoms): 113 to 162 s each on 4 vCPUs (AMD EPYC, Intel Xeon).", "single points in r²SCAN+rVV10, then rev-vdW-DF2, then r²SCAN, then PBE0-D3(BJ), in VASP, 22 runs (6 to 122 atoms): 226 to 3,334 s each on 16 vCPUs (AMD EPYC, Intel Xeon).", "r²SCAN+rVV10 vibrations of the reacting atoms, by finite differences, in VASP, 24 runs (116 to 122 atoms): 534 to 4,634 s each on 16 vCPUs (AMD EPYC, Intel Xeon).", "r²SCAN+rVV10 single points with no spin, opposed spins and as a triplet, in VASP, 12 runs (122 atoms): 422 to 2,342 s each on 16 vCPUs (AMD EPYC, Intel Xeon).", "r²SCAN+rVV10 relaxation of the intact molecule, in VASP, with the learned potential PET-MAD choosing the steps (122 atoms): 163 s on 16 vCPUs (AMD EPYC).", "r²SCAN+rVV10 relaxation and vibrations of the free gas, in VASP (6 atoms): 964 s on 16 vCPUs (AMD EPYC)."]}